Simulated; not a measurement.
{"formula": "NbMoC", "space_group": "Fdd2", "property": "relaxed structure and formation energy", "method": {"name": "r²SCAN", "program": "dft", "known_error": "On alloys and other crystals with few anions or none in our tests, it missed measured formation enthalpies by 0.05 eV per atom and volumes by 1.5% on average. Its competing phases and elements may have used any of our builds. Put on one zero, their energies agreed within 0.13 meV per atom in nine of ten, but about one magnetic run in fifty ended in another state."}, "notes": ["A learned potential took the relaxation's first steps, and DFT finished it. No distortion of lower symmetry was looked for, except any that an order of spins or orbitals brings, so the crystal may be unstable against one.", "The hull is built from a list of measured and predicted phases of these elements, in the same method. Most of those were relaxed by a learned potential and then loosely by DFT, which in a few left the potential's cell as it was.", "In our tests the cohesive energies of 22 transition metals missed by 0.4 eV per atom on average, and a compound carries its elements' errors in proportion.", "The states at the Fermi level are averaged over about 0.1 eV.", "The formation energy is relative to bcc Nb, bcc Mo and graphite.", "Our list of phases has no other structure of this formula, so none was compared."], "structure": {"cell": {"a": 9.616, "b": 10.761, "c": 6.095}, "sites": [["Nb", "16b", 0.1207, 0.0793, 0], ["Mo", "16b", 0.1202, 0.0761, 0.4935], ["C", "16b", 0.001, 0.2447, 0.4966]], "relaxed_in": "r²SCAN", "before_relaxation": {"source": "a calculated one from the Alexandria database", "space_group": "Fdd2", "cell": {"a": 9.689, "b": 10.782, "c": 6.132}, "sites": [["Nb", "16b", 0.121, 0.0799, 0], ["Mo", "16b", 0.1215, 0.0766, 0.4941], ["C", "16b", 0.0012, 0.2446, 0.4969]]}}, "values": {"formation_energy_eV_per_atom": -0.366, "energy_above_hull_meV_per_atom": 85, "cohesive_energy_eV_per_atom": 6.92, "band_gap_eV": 0.0, "states_at_fermi_level_per_eV_per_atom": 0.46, "unenhanced_sommerfeld_coefficient_mJ_per_K2_per_mol_of_atoms": 1.08, "density_g_per_cm3": 8.46, "volume_Å3_per_atom": 13.14, "magnetic_order": "none", "dimensions_of_bonding": 3, "is_polar": true, "nearest_neighbours_Å": {"Mo–C": 2.13, "Nb–C": 2.14}, "neighbours": {"Nb": "3 C (1 at 2.14, 1 at 2.15 and 1 at 2.23 Å), 5 Nb (1 at 2.88, 2 at 3.01 and 2 at 3.09 Å) and 7 Mo at 3.00 to 3.10 Å", "Mo": "3 C (1 at 2.13, 1 at 2.14 and 1 at 2.15 Å), 5 Mo (1 at 2.83, 2 at 3.03 and 2 at 3.09 Å) and 7 Nb at 3.00 to 3.10 Å", "C": "3 Mo (1 at 2.13, 1 at 2.14 and 1 at 2.15 Å) and 3 Nb (1 at 2.14, 1 at 2.15 and 1 at 2.23 Å) [CMo₃Nb₃ octahedron]"}, "lowest_mixture_of_other_formulas": [{"formula": "Nb6C5", "space_group": "P3_112", "share_of_atoms": 0.611, "formation_energy_eV_per_atom": -0.702, "structure_is_by_analogy": true}, {"formula": "Mo", "share_of_atoms": 0.222}, {"formula": "Mo2C", "space_group": "Pbcn", "share_of_atoms": 0.167, "formation_energy_eV_per_atom": -0.132, "structure_is_from": "the Materials Project"}], "energy_above_that_mixture_meV_per_atom": 85}, "notes_on_the_results": {"notes": ["Through its 3 C, Nb shares an edge with 1 Mo, and corners with 6 Nb (Nb–C–Nb 87 to 177°) and 7 Mo. Through its 3 C, Mo shares an edge with 1 Nb, and corners with 7 Nb and 6 Mo (Mo–C–Mo 90 to 177°).", "No lower state came from starting with parallel or opposed spins."]}, "run_times": {"relaxation_and_ground_state": ["The learned potential PET-MAD, first guess at the structure, which DFT may not use (12 atoms): 15 s on 4 vCPUs (Intel Xeon).", "r²SCAN single point, 12 runs: from 10 s (12 atoms, 4×4×4 k-mesh, spin-polarised) to 66 s (24 atoms, 96 k-points, spin-polarised, light settings) on 4 vCPUs, summing to 5.9 min.", "r²SCAN relaxation (12 atoms, 240 k-points, 6 steps): 26 s on 4 vCPUs (AMD EPYC 9R45).", "r²SCAN single point with band energies (12 atoms, 7×7×7 k-mesh, bands at 258 k-points): 15 s on 16 vCPUs (AMD EPYC).", "Together these used 30 vCPU-minutes."]}}